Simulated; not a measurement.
{"formula": "ZrSiSb2", "space_group": "Pm", "property": "electric field gradients and quadrupole couplings", "method": {"name": "r²SCAN", "program": "dft", "known_error": "In our tests on 74 crystals, 83 quadrupole couplings of various elements lay typically 10% from the measured ones, and within 25% four times in five, though small ones can be far off."}, "notes": ["The gradients are for atoms at rest. Vzz is the tensor's principal value of largest size. A coupling is the size of eQVzz/h, for the isotope's tabulated quadrupole moment Q (Stone, IAEA, INDC(NDS)-0833, 2021). A site's number counts its element's sites in the structure's order.", "Spin–orbit coupling is left out, which can move the gradients at and beside Sb. In our tests it moved some heavy elements' by next to nothing, and Bi's in Bi₂Se₃ by over half."], "caution": "Some of these results are doubtful; see the notes after them.", "values": {"sites": {"Zr": {"Vzz_1e21_V_per_m2": 2.65, "asymmetry": 0.18, "isotope": "91Zr", "quadrupole_coupling_size_MHz": 11.3, "highest_NQR_line_MHz": 3.36}, "Si": {"Vzz_1e21_V_per_m2": 3.03, "asymmetry": 0.96}, "Sb1": {"Vzz_1e21_V_per_m2": -19.0, "asymmetry": 0.37, "Vzz_axis": "at 87° to its shortest bond (to Si)", "isotope": "121Sb", "quadrupole_coupling_size_MHz": 250, "highest_NQR_line_MHz": 73.1}, "Sb2": {"Vzz_1e21_V_per_m2": 17.8, "asymmetry": 0.18, "Vzz_axis": "towards a neighbouring Si", "isotope": "121Sb", "quadrupole_coupling_size_MHz": 234, "highest_NQR_line_MHz": 69.6}}}, "structure": {"cell": {"a": 4.172, "b": 3.971, "c": 5.812, "beta": 110.97}, "sites": [["Zr", "1a", 0, 0, 0], ["Si", "1b", 0.0851, 0.5, 0.3563], ["Sb", "1a", 0.6872, 0, 0.4192], ["Sb", "1b", 0.4161, 0.5, 0.8293]], "relaxed_in": "r²SCAN", "starting_structure": "a calculated one from the Alexandria database"}, "ground_state": {"method": "r²SCAN", "program": "dft", "energy_above_hull_meV_per_atom": 56, "magnetic_order": "none"}, "notes_on_the_results": {"notes": ["By Löwdin's projections, Sb1's p orbital along the axis of Vzz holds 1.27 electrons, and the two across it 1.02 each on average; Sb2's p orbital along the axis of Vzz holds 1.01 electrons, and the two across it 1.26 each on average. These counts move charge from anions to cations, so they compare only between sites with like neighbours, and to about 0.03 electron. In our tests such counts followed large changes of a gradient, but not always those of about 10%.", "At Zr and Si, a coarser mesh of k-points may change the gradient by up to a quarter, or by 0.04 × 10²¹ V/m² where it is small.", "Where the asymmetry is near 1, Vzz's sign and axis say little."]}, "run_times": {"this_property": ["r²SCAN single point with electric field gradients, 2 runs (4 atoms): 28 s (4,500 k-points) and 38 s (11,424 k-points) on 16 vCPUs.", "r²SCAN single point (4 atoms, 2,376 k-points): 16 s on 16 vCPUs (AMD EPYC).", "Together these used 22 vCPU-minutes."]}}